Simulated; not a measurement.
{"formula": "C4H20Cl4CoN2O4", "space_group": "P-1", "property": "relaxed structure and formation energy", "method": {"name": "r²SCAN+U+rVV10 (U = 2.3 eV on Co)", "program": "dft", "known_error": "On molecular and organic crystals with hydrogen in our tests, none with a Hubbard U, it put 14 formation energies 0.1 eV per atom below their measured enthalpies, and made volumes 5% too small, on average. Its competing phases and elements may have used any of our builds. Put on one zero, their energies agreed within 0.13 meV per atom in nine of ten, but about one magnetic run in fifty ended in another state."}, "notes": ["The hull is built from a list of measured and predicted phases of these elements, in the same method. Most of those were relaxed by a learned potential and then loosely by DFT, which in a few left the potential's cell as it was.", "The energies of the metals with a U, and of O₂, F₂ and Cl₂, each have a shift that is fitted to measured formation enthalpies.", "The formation energy leaves out zero-point energy, which matters with so much hydrogen, and in our tests those of compounds rich in N–H bonds lay 0.06 to 0.19 eV per atom below their measured enthalpies.", "An organic compound can lie far above the hull and still keep, since its bonds change only over high barriers.", "The groups are judged by their atoms' distances, and leave out bonds to metals.", "A label such as H1 counts that element's sites, in the structure's order.", "Our list of phases has no other structure of this formula, so none was compared.", "In our tests on oxides, the gap in r²SCAN with a U missed measured ones by 0.5 eV on average, and was about as often too wide as too narrow.", "r²SCAN+U+rVV10 can choose the wrong magnetic order, or give one to a crystal that really has none."], "caution": "Some of these results are doubtful; see the notes after them.", "structure": {"cell": {"a": 6.227, "b": 6.551, "c": 8.347, "alpha": 83.02, "beta": 86.02, "gamma": 85.74}, "sites": [["N", "2i", 0.309, 0.2568, 0.4266], ["H", "2i", 0.0384, 0.4988, 0.2283], ["H", "2i", 0.0893, 0.8061, 0.73], ["H", "2i", 0.1715, 0.4367, 0.0446], ["H", "2i", 0.2146, 0.8024, 0.2349], ["H", "2i", 0.2205, 0.3689, 0.4829], ["H", "2i", 0.231, 0.1225, 0.4505], ["H", "2i", 0.3941, 0.8466, 0.1013], ["H", "2i", 0.4362, 0.1948, 0.1978], ["H", "2i", 0.4567, 0.2344, 0.4787], ["H", "2i", 0.4435, 0.4549, 0.2367], ["Co", "1a", 0, 0, 0], ["C", "2i", 0.1348, 0.3788, 0.1706], ["C", "2i", 0.3449, 0.3221, 0.25], ["O", "2i", 0.0086, 0.2046, 0.173], ["O", "2i", 0.2417, 0.8181, 0.1172], ["Cl", "2i", 0.2088, 0.7504, 0.4907], ["Cl", "2i", 0.277, 0.1623, 0.8174]], "relaxed_in": "r²SCAN+U+rVV10 (U = 2.3 eV on Co)", "before_relaxation": {"source": "a measured one from the Crystallography Open Database", "space_group": "P-1", "cell": {"a": 6.258, "b": 6.653, "c": 8.369, "alpha": 83.57, "beta": 86.37, "gamma": 86.19}, "sites": [["N", "2i", 0.3043, 0.2592, 0.4314], ["H", "2i", 0.046, 0.475, 0.2216], ["H", "2i", 0.072, 0.809, 0.748], ["H", "2i", 0.164, 0.427, 0.0627], ["H", "2i", 0.216, 0.803, 0.209], ["H", "2i", 0.227, 0.355, 0.478], ["H", "2i", 0.239, 0.144, 0.45], ["H", "2i", 0.359, 0.847, 0.101], ["H", "2i", 0.422, 0.212, 0.2105], ["H", "2i", 0.426, 0.241, 0.475], ["H", "2i", 0.429, 0.436, 0.2451], ["Co", "1a", 0, 0, 0], ["C", "2i", 0.1332, 0.3745, 0.1737], ["C", "2i", 0.3416, 0.3208, 0.2552], ["O", "2i", 0.0103, 0.2, 0.1739], ["O", "2i", 0.2358, 0.8178, 0.1165], ["Cl", "2i", 0.211, 0.7525, 0.4908], ["Cl", "2i", 0.2782, 0.1607, 0.8221]]}}, "values": {"formation_energy_eV_per_atom": -0.666, "energy_above_hull_meV_per_atom": 79, "band_gap_eV": 3.73, "gap_is_direct": false, "least_direct_gap_eV": 3.79, "density_g_per_cm3": 1.78, "volume_Å3_per_atom": 9.61, "magnetic_order": "ferromagnetic", "kind_of_order_is_decided_in_this_method": false, "net_moment_μB_per_formula_unit": 3.0, "covalent_groups_of_non_metals_per_formula_unit": {"C2H8NO": 2, "H2O": 2}, "dimensions_of_bonding": 0, "is_polar": false, "nearest_neighbours_Å": {"H–O": 0.98, "N–H": 1.03, "H–C": 1.09, "Co–O": 2.07, "H–Cl": 2.12}, "neighbours": {"N": "3 H (2 at 1.03 and 1 at 1.04 Å) and 1 C at 1.49 Å", "H1, H3, H8 and H10": "1 C at 1.09 Å", "H2, H4 and H7": "1 O at 0.98 Å, facing 1 Cl at 2.12 to 2.20 Å (O–H···Cl 153 to 171°)", "H5": "1 N at 1.03 Å, facing 1 Cl at 2.50 Å (N–H···Cl 139°)", "H6": "1 N at 1.03 Å, facing 1 Cl at 2.43 Å (N–H···Cl 155°)", "H9": "1 N at 1.04 Å, facing 1 Cl at 2.13 Å (N–H···Cl 160°)", "Co": "4 O (2 at 2.07 and 2 at 2.09 Å) and 2 Cl at 2.44 Å [CoO₄Cl₂ octahedron, angles 85 to 95°]", "C1": "2 H at 1.09 Å (108° apart), 1 O at 1.43 Å and 1 C at 1.51 Å (O–C–C 112°)", "C2": "2 H at 1.09 Å (109° apart), 1 N at 1.49 Å and 1 C at 1.51 Å (N–C–C 112°)", "O1": "1 H at 0.98 Å, 1 C at 1.43 Å and 1 Co at 2.09 Å (C–O–Co 129°)", "O2": "2 H at 0.98 Å (104° apart) and 1 Co at 2.07 Å", "Cl1": "3 H (1 at 2.12, 1 at 2.13 and 1 at 2.15 Å)", "Cl2": "1 H at 2.20 Å (bonded to another atom) and 1 Co at 2.44 Å"}, "lowest_mixture_of_other_formulas": [{"formula": "CoCl2·4H2O", "space_group": "P2_1/c", "share_of_atoms": 0.429, "formation_energy_eV_per_atom": -1.101, "structure_is_from": "the Materials Project"}, {"formula": "NH4Cl", "space_group": "P-43m", "share_of_atoms": 0.343, "formation_energy_eV_per_atom": -0.687, "structure_is_from": "the Materials Project"}, {"formula": "CH4", "space_group": "I-43m", "share_of_atoms": 0.143, "formation_energy_eV_per_atom": -0.258, "structure_is_from": "the Materials Project"}, {"formula": "C", "share_of_atoms": 0.086}], "energy_above_that_mixture_meV_per_atom": 79}, "measured": ["Measured at 100 K: a = 6.258 Å, b = 6.653 Å, c = 8.369 Å, α = 83.57°, β = 86.37° and γ = 86.19° (Guzei et al., Acta Crystallographica C, 2010; COD 2017614). The relaxed volume is 2.5% smaller. In the measured cell, the relaxed fractional coordinates put every atom but H within 0.06 Å of its measured place, and every H within 0.22 Å. A measured place of H is often rough, above all where it was found with X-rays, which hardly see H and put it too near the atom that it is bonded to.", "Measured: volume 9.86 Å³/atom (100 K, diffraction)."], "notes_on_the_results": {"notes": ["DFT reaches this structure both by itself and after a learned potential has taken the relaxation's first steps. No distortion of lower symmetry was looked for, except any that an order of spins or orbitals brings, so the crystal may be unstable against one.", "Another state ties with parallel spins, which are shown by convention.", "The lowest orders that were compared lie within 1 meV per magnetic atom of each other, so in this method the crystal would order only below about 10 K, if at all, unless other pairs of spins couple more strongly.", "The strongest bonds, judged by their lengths, form separate CoC₄O₄N₂H₂₀Cl₂ groups and single Cl atoms, and the shortest contact between those is H–Cl at 2.12 Å. Between atoms other than H it is C–O at 2.98 Å.", "The formation energy is relative to N₂ molecules, H₂ molecules, Co's fitted energy, graphite, O₂'s fitted energy and Cl₂'s fitted energy.", "The relaxed crystal is itself among the listed phases, and the Materials Project or the COD lists a sample in its space group.", "The magnetic order is undecided, since the lowest states are too close to rank with confidence.", "The gap depends on the order: in r²SCAN+U+rVV10 and on the same k-points, another state, with opposed spins and no net moment, has a gap that is 0.10 eV wider.", "Occupations of the d shells' natural orbitals, out of 1 for each spin, with U = 2.3 eV on Co: Co, majority 1.00 × 4, 0.99 and minority 0.99 × 2, 0.12, 0.10, 0.03.", "The electrons with a U may settle in several states, and this is the lowest that a search found in this cell.", "The band gap runs from the top of the valence bands at Γ in the majority spin to the bottom of the conduction bands at the zone-boundary point k = (0, 0.5, 0) in the other. The least direct gap within one spin lies at the zone-boundary point k = (0, 0.5, 0). Here k is in the reciprocal axes of the conventional cell."]}, "run_times": {"relaxation_and_ground_state": ["The learned potential PET-OMat, first guess at the structure, which DFT may not use (35 atoms): 19 s on 4 vCPUs (AMD EPYC).", "r²SCAN+U+rVV10 single point, 21 runs: from 7 s (35 atoms, 24 k-points, light settings) to 18 s (70 atoms, 12 k-points, spin-polarised, light settings) on 16 vCPUs (AMD EPYC), summing to 4.1 min.", "r²SCAN+U+rVV10 search for the lowest filling of the orbitals, 4 runs (35 atoms, 8 k-points, spin-polarised, light settings): 19 s to 3.1 min each on 16 vCPUs (AMD EPYC), summing to 6.7 min.", "r²SCAN+U+rVV10 relaxation, 7 runs (spin-polarised): from 18 s (35 atoms, 32 k-points, 2 steps) to 77 s (70 atoms, 60 k-points, 2 steps) on 16 vCPUs (AMD EPYC), summing to 4.5 min.", "r²SCAN+U+rVV10 single point with band energies, 2 runs (35 atoms, 120 k-points, spin-polarised): 23 s (bands at 44 k-points) and 42 s (bands at 132 k-points) on 16 vCPUs (AMD EPYC).", "Together these used 4.4 vCPU-hours."]}}